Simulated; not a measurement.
{"formula": "Zr3GeAs2", "space_group": "Immm", "property": "Bader charges", "method": {"name": "r²SCAN, with Bader's analysis of the density", "program": "our DFT code", "known_error": "In our tests on over 100 crystals, our DFT code's and VASP's mean charges of an element differed by 0.01 e in the median, and by about 0.3 e at most, in perchlorates, where our DFT code's match a calculation with all the electrons."}, "notes": ["A Bader charge is not an oxidation state: in a salt it's usually smaller, and in an alloy it also counts how the atoms share the space.", "Our own script averages the atoms' charges, and gives any maximum of the density on a bond between two like atoms of a non-metal or metalloid to those atoms.", "Electrons between the atoms, as in an electride, count as an atom's unless the density has a maximum there."], "values": {"mean_charges_e": {"Zr": 1.65, "Ge": -1.66, "As": -1.64}, "mean_basin_volumes_Å3": {"Zr": 14.6, "Ge": 25.9, "As": 26.2}}, "structure": {"cell": {"a": 3.859, "b": 5.462, "c": 11.609}, "sites": [["Zr", "2a", 0, 0, 0], ["Zr", "4i", 0, 0, 0.3353], ["Ge", "2d", 0.5, 0, 0.5], ["As", "4j", 0.5, 0, 0.167]], "relaxed_in": "r²SCAN", "starting_structure": "a calculated one from the Alexandria database"}, "ground_state": {"method": "r²SCAN", "program": "our DFT code", "energy_above_hull_meV_per_atom": 30, "magnetic_order": "none"}, "run_times": {"this_property": ["Our DFT code, r²SCAN single point with Bader charges (6 atoms, 960 k-points): 31 s on 4 vCPUs (Intel Xeon)."]}}